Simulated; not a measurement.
{"formula": "MgHf4SnC2", "space_group": "P-6m2", "property": "electric field gradients and quadrupole couplings", "method": {"name": "r²SCAN", "program": "dft", "known_error": "In our tests on 74 crystals, 83 quadrupole couplings of various elements lay typically 10% from the measured ones, and within 25% four times in five, though small ones can be far off."}, "notes": ["The gradients are for atoms at rest. Vzz is the tensor's principal value of largest size. A coupling is the size of eQVzz/h, for the isotope's tabulated quadrupole moment Q (Stone, IAEA, INDC(NDS)-0833, 2021). A site's number counts its element's sites in the structure's order.", "Spin–orbit coupling is left out, which can move the gradients at and beside Hf and Sn. In our tests it moved some heavy elements' by next to nothing, and Bi's in Bi₂Se₃ by over half."], "caution": "Some of these results are doubtful; see the notes after them.", "values": {"sites": {"Mg": {"Vzz_1e21_V_per_m2": -2.55, "asymmetry": 0.0, "Vzz_axis": "along c", "isotope": "25Mg", "quadrupole_coupling_size_MHz": 12.3, "highest_NQR_line_MHz": 3.68}, "Hf1": {"Vzz_1e21_V_per_m2": 11.0, "asymmetry": 0.0, "isotope": "177Hf", "quadrupole_coupling_size_MHz": 900, "highest_NQR_line_MHz": 193}, "Hf2": {"Vzz_1e21_V_per_m2": 14.5, "asymmetry": 0.0, "isotope": "177Hf", "quadrupole_coupling_size_MHz": 1185, "highest_NQR_line_MHz": 254}, "Sn": {"Vzz_1e21_V_per_m2": -30.0, "asymmetry": 0.0}, "C": {"Vzz_1e21_V_per_m2": 0.16, "asymmetry": 0.0}}}, "structure": {"cell": {"a": 3.31, "c": 14.999}, "sites": [["Mg", "1a", 0, 0, 0], ["Hf", "2g", 0, 0, 0.3399], ["Hf", "2h", "1/3", "2/3", 0.1766], ["Sn", "1d", "1/3", "2/3", 0.5], ["C", "2i", "2/3", "1/3", 0.2584]], "relaxed_in": "r²SCAN", "starting_structure": "a calculated one from the Open Quantum Materials Database"}, "ground_state": {"method": "r²SCAN", "program": "dft", "energy_above_hull_meV_per_atom": 39, "magnetic_order": "none"}, "notes_on_the_results": {"notes": ["At Hf1, Hf2, Sn and C, a coarser mesh of k-points may change the gradient by up to a quarter, or by 0.04 × 10²¹ V/m² where it is small."]}, "run_times": {"this_property": ["r²SCAN single point with electric field gradients (8 atoms, 3,750 k-points): 25 s on 16 vCPUs (AMD EPYC).", "r²SCAN single point with electric field gradients (8 atoms, 1,805 k-points): 38 s on 4 vCPUs (AMD EPYC).", "Together these used 9.2 vCPU-minutes."]}}